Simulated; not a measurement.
{"formula": "Ca5Si2N6", "space_group": "C2/c", "property": "electric field gradients and quadrupole couplings", "method": {"name": "r²SCAN", "program": "dft", "known_error": "In our tests on 74 crystals, 83 quadrupole couplings of various elements lay typically 10% from the measured ones, and within 25% four times in five, though small ones can be far off."}, "notes": ["The gradients are for atoms at rest. Vzz is the tensor's principal value of largest size. A coupling is the size of eQVzz/h, for the isotope's tabulated quadrupole moment Q (Stone, IAEA, INDC(NDS)-0833, 2021). A site's number counts its element's sites in the structure's order.", "The remaining notes are on the crystal's structure and ground state.", "The gap in r²SCAN is typically 20 to 30% too narrow, by our tests."], "caution": "Some of these results are doubtful; see the notes after them.", "structure": {"cell": {"a": 9.788, "b": 6.029, "c": 12.696, "beta": 100.24}, "sites": [["Ca", "4e", 0, 0.119, 0.25], ["Ca", "8f", 0.0646, 0.2399, 0.9989], ["Ca", "8f", 0.1534, 0.4142, 0.7163], ["Si", "8f", 0.2233, 0.3699, 0.4241], ["N", "8f", 0.0584, 0.4566, 0.3727], ["N", "8f", 0.151, 0.0419, 0.6478], ["N", "8f", 0.2242, 0.0688, 0.4376]], "relaxed_in": "r²SCAN", "starting_structure": "a calculated one from the Materials Project"}, "values": {"sites": {"Ca1": {"Vzz_1e21_V_per_m2": -5.07, "asymmetry": 0.73, "isotope": "43Ca", "quadrupole_coupling_size_MHz": 5.0, "highest_NQR_line_MHz": 1.01}, "Ca2": {"Vzz_1e21_V_per_m2": 4.81, "asymmetry": 0.56, "isotope": "43Ca", "quadrupole_coupling_size_MHz": 4.74, "highest_NQR_line_MHz": 0.983}, "Ca3": {"Vzz_1e21_V_per_m2": 5.55, "asymmetry": 0.34, "isotope": "43Ca", "quadrupole_coupling_size_MHz": 5.48, "highest_NQR_line_MHz": 1.16}, "Si": {"Vzz_1e21_V_per_m2": 3.07, "asymmetry": 0.75}, "N1": {"Vzz_1e21_V_per_m2": -1.09, "asymmetry": 0.59, "Vzz_axis": "at 60° to its shortest bond (to Si)", "isotope": "14N", "quadrupole_coupling_size_MHz": 0.537, "highest_NQR_line_MHz": 0.482}, "N2": {"Vzz_1e21_V_per_m2": -0.61, "asymmetry": 0.83, "Vzz_axis": "at 56° to its shortest bond (to Si)", "isotope": "14N", "quadrupole_coupling_size_MHz": 0.3, "highest_NQR_line_MHz": 0.287}, "N3": {"Vzz_1e21_V_per_m2": -1.93, "asymmetry": 0.71, "Vzz_axis": "at 81° to its shortest bond (to Si)", "isotope": "14N", "quadrupole_coupling_size_MHz": 0.952, "highest_NQR_line_MHz": 0.882}}}, "ground_state": {"method": "r²SCAN", "program": "dft", "energy_above_hull_meV_per_atom": 0, "magnetic_order": "none"}, "notes_on_the_results": {"notes": ["By Löwdin's projections, N1's p orbital along the axis of Vzz holds 1.51 electrons, and the two across it 1.48 each on average; N2's p orbital along the axis of Vzz holds 1.50 electrons, and the two across it 1.48 each on average; N3's p orbital along the axis of Vzz holds 1.56 electrons, and the two across it 1.46 each on average. These counts move charge from anions to cations, so they compare only between sites with like neighbours, and to about 0.03 electron. In our tests an imbalance of under 0.2 electron followed the gradient poorly.", "Where the asymmetry is near 1, Vzz's sign and axis say little."]}, "run_times": {"this_property": ["r²SCAN single point with electric field gradients (26 atoms, 120 k-points): 7 s on 16 vCPUs (AMD EPYC).", "r²SCAN single point (26 atoms, 120 k-points): 14 s on 16 vCPUs (AMD EPYC).", "Together these used 5.6 vCPU-minutes."]}}